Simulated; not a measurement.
{"molecule": "MnCp(CO)2(CNMe)", "what": "How dicarbonyl(cyclopentadienyl)(methyl isocyanide)manganese ionises, takes up an electron and breaks into ions, in the gas", "formula": "C9H8MnNO2", "ligands": {"Cp": "cyclopentadienyl", "CO": "carbonyl", "CNMe": "methyl isocyanide"}, "about": "Each species is calculated as one molecule in vacuum, in its lowest form found. Molecules are chosen to fill series, and some have never been made.", "series": ["The ions of MnCp(CO)2L (L neutral), in the gas", "Ions by the loss of Cp from MnCp(CO)2L (L neutral), in the gas", "Ions by the loss of CO from MnCp(CO)2L (L neutral), in the gas", "Ions by the loss of L from MnCp(CO)2L (L neutral), in the gas"], "method": {"program": "PySCF 2.15.1, with density fitting. Our own code converges most of its orbitals, by direct minimisation, moves the atoms, and does some of its sums in a faster order.", "structures": "Relaxed in ωB97X-D3(BJ) and def2-TZVP (def2-SVP on C and H past 12 atoms), with core potentials beyond Kr, and with diffuse s and p functions for an anion. Differences of its forces gave the harmonic vibrations. Hirshfeld's charges and spins rest on spherical, spin-restricted Hartree–Fock atoms in their ground configurations, with fractional fillings.", "search": "A neutral's shapes, conformers and spins were searched with the learned potential OrbMol-v2, and then with DFT. Each ion was relaxed in its likely spins, first in def2-SVP, from the neutral's structure, from forms that the potential proposed and, with up to 8 atoms, from stretched and bent ones. It's the lowest form that any start reached, even if its bonds changed. Other isomers weren't searched for, and may lie lower.", "energies": "Differences of single points on those structures, with all electrons and scalar relativity (X2C), in x2c-TZVPPall with diffuse s, p and d functions (on H, x2c-TZVPall with a diffuse s). Each electronic state is the lowest found in ωB97X-D3(BJ), and the other methods start from it. Open shells are unrestricted, and so is a singlet where that was found to lower it. The main method is ωB97M-V, whose VV10 term is added after convergence, and B2GP-PLYP is a double hybrid. Each species has the spin that is lowest in ωB97M-V, unless all three other functionals put another lower. PBE0, and r²SCAN more so, tend to spread a hole or an extra electron too widely, which makes such ions too stable. An anion counts only if it holds its electron, in ωB97M-V and at its own structure, since the energy of one that doesn't depends on the basis.", "shared_terms": "Every method's value includes the same spin–orbit shift, from two-component X2C with Boettger's screening, in a split-valence basis, with 30% exact and 70% non-collinear Slater exchange, whose spin part is scaled where a transition metal's spin would otherwise change. In tests that scaling itself lowered a state by up to 0.14 eV (2% of an ionisation energy), and which states had it isn't recorded. The shift can also miss much of a degenerate level's lowering, which matters most in small radicals of heavy metals. Adiabatic values and thresholds are for 0 K, with the same unscaled zero-point energies. Vertical ones have none. An affinity is positive where the anion lies below the neutral.", "neutrals_whose_search_was_refined_in_PBE0-D3(BJ)_in_dft": ["MnCp(CO)2(CNMe)", "Cp", "MnCp(CO)(CNMe)", "CO", "MnCp(CO)2", "CNMe"]}, "checks_against_measurements": ["On 24 measured vertical ionisation energies of transition metals' compounds (d⁰ and d¹⁰ halides and oxides, metallocenes and two carbonyls), ωB97M-V is off by a mean of 0.22 eV (2.3%), which passes the limit of 5% that was set beforehand, as do its trends. It had no case like this one, so this counts as unchecked.", "On 23 measured adiabatic ionisation energies of transition metals' compounds (small oxides, carbonyls, Cp compounds and three monofluorides), ωB97M-V is off by a mean of 0.22 eV (2.9%), which passes the limit of 5% that was set beforehand, as do its trends. It had no case like this one, so this counts as unchecked.", "On 36 measured adiabatic electron affinities of transition metals' compounds (mostly oxides and carbonyls, with only two halides), ωB97M-V is off by a mean of 0.20 eV (9.8%), which passes the limit of 12% that was set beforehand, as do its trends. It had no case like this one, so this counts as unchecked.", "On 14 measured vertical detachment energies (two thirds of them of metal halides' closed-shell anions), ωB97M-V is off by a mean of 0.13 eV (2.7%), but that is too few to judge. It gave no value for 1 more. Its mean signed error is -2.0%, and its largest is 0.22 eV. Its differences between related molecules are 17% off, and 5 of the 5 that are clearly not zero have the right sign. The other methods' mean errors are PBE0-D3(BJ) 11.1% on 14, r²SCAN-D4 15.0% on 14, B2GP-PLYP-D3(BJ) 5.4% on 14, CCSD(T) 1.2% on 14.", "On 16 measured thresholds of dissociative ionisation (of halomethanes, three hydrides and three carbonyls), ωB97M-V is off by a mean of 0.25 eV (2.1%), which passes the limit of 3% that was set beforehand, as do its trends. Its mean signed error is -2.1%, and its largest is 0.86 eV. Its differences between related molecules are 8% off, and 20 of the 21 that are clearly not zero have the right sign. The other methods' mean errors are PBE0-D3(BJ) 0.8% on 16, r²SCAN-D4 2.1% on 16, B2GP-PLYP-D3(BJ) 4.0% on 16, CCSD(T) 1.0% on 14.", "Vertical affinities and the other thresholds have no check of their own."], "check_of_the_search": "120 of these molecules, of up to 25 atoms, were drawn at random and calculated again from other starts, with twice the search. Of 63 main-group ones, 59 kept their ionisation energies and adiabatic affinity within 0.05 eV (about 0.5% of an ionisation energy), and in 1 a value changed by over 0.2 eV or only one search found the ion. Of 57 with a transition metal, 54 kept their ionisation energies and adiabatic affinity within 0.05 eV (about 0.5% of an ionisation energy), and in none a value changed by over 0.2 eV or only one search found the ion.", "check_in_a_second_code": "Psi4 1.11 repeated ωB97M-V's single points for 56 small molecules drawn at random, from its own first guess and with no search for the electronic state. Of 99 adiabatic ionisation energies and affinities, 88 agree within 0.02 eV (about 0.2% of an ionisation energy, or 1% of an affinity), and 9 differ by over 0.1 eV. In 8 of those Psi4's total energies are the higher, as they would be if it stopped in a higher state. The median difference is 0.3 meV. ", "doubts": ["Some of these results are doubtful; see the notes after them."], "ionisation": {"vertical_ionisation_energy": {"eV": {"ωB97M-V": 6.76, "PBE0-D3(BJ)": 6.84, "r²SCAN-D4": 7.0, "B2GP-PLYP-D3(BJ)": 7.69}, "agreement": "They agree on its sign, and span 0.93 eV (14% of ωB97M-V's).", "of_which_eV": {"spin–orbit": 0.0}}, "adiabatic_ionisation_energy": {"eV": {"ωB97M-V": 6.38, "PBE0-D3(BJ)": 6.63, "r²SCAN-D4": 6.91, "B2GP-PLYP-D3(BJ)": 7.72}, "agreement": "They agree on its sign, and span 1.34 eV (21% of ωB97M-V's).", "of_which_eV": {"zero-point": -0.01, "spin–orbit": 0.0}}, "the_ion's_relaxation_from_the_neutral's_structure_in_ωB97M-V_eV": -0.37, "the_orbital_that_is_emptied_in_ωB97M-V": {"percent_on": {"Mn 3d": 71, "C 2p": 14, "N 2p": 7, "O 2p": 5}, "rms_radius_Å": 1.6, "without_that_electron_it_is_a": "doublet"}}, "attachment": {"adiabatic_electron_affinity": {"eV": {"ωB97M-V": -0.23, "PBE0-D3(BJ)": -0.05, "r²SCAN-D4": 0.16, "B2GP-PLYP-D3(BJ)": -0.58}, "agreement": "They disagree on its sign, and span 0.74 eV (322% of ωB97M-V's).", "of_which_eV": {"zero-point": 0.1, "spin–orbit": 0.0}}, "anion's_vertical_detachment_energy": {"eV": {"ωB97M-V": 0.87, "PBE0-D3(BJ)": 1.09, "r²SCAN-D4": 1.16, "B2GP-PLYP-D3(BJ)": 0.51}, "agreement": "They agree on its sign, and span 0.65 eV (75% of ωB97M-V's).", "of_which_eV": {"spin–orbit": 0.0}}, "the_extra_electron's_orbital_in_the_relaxed_anion_in_ωB97M-V": {"percent_on": {"C 2p": 52, "Mn 3d": 28, "N 2p": 9, "C 2s": 5}, "rms_radius_Å": 1.9, "without_that_electron_it_is_a": "singlet"}, "notes": ["At the neutral's structure, MnCp(CO)2(CNMe)⁻ isn't bound in these calculations, so no vertical affinity is given.", "In ωB97M-V the anion lies above the neutral and a free electron, so it's at best metastable.", "With its dipole of 4.6 D in ωB97M-V, the neutral may hold an electron very weakly at its own structure, farther out than these bases reach."]}, "breaking": {"a_threshold_is": "The least energy that an electron has to bring, for two parts at rest in their lowest forms. An ion can appear later than that, since no barrier or rate of breaking is calculated, and attachment happens only at the molecule's resonances, which aren't calculated either. A negative threshold means that the step gives out energy. To break a bond into neutrals or an ion pair, an electron usually has to excite the molecule first, which can take several eV more than the energy given. Only the breaks that are listed were calculated, and another, such as one within a ligand or the loss of H2 or HX, may need less.", "breaks": [{"parts": [{"species": "Mn(CO)2(CNMe)", "name": "dicarbonyl(methyl isocyanide)manganese", "spins": {"Mn(CO)2(CNMe)": "quartet", "Mn(CO)2(CNMe)⁺": "quintet", "Mn(CO)2(CNMe)⁻": "triplet"}, "in_ωB97M-V_eV": {"adiabatic ionisation energy": 5.33, "adiabatic electron affinity": 1.0}}, {"species": "Cp", "name": "cyclopentadienyl radical", "spins": {"Cp": "doublet", "Cp⁺": "triplet", "Cp⁻": "singlet"}, "in_ωB97M-V_eV": {"adiabatic ionisation energy": 8.32, "adiabatic electron affinity": 1.78}}], "thresholds": [{"bond dissociation energy at 0 K": "MnCp(CO)2(CNMe) → Mn(CO)2(CNMe) + Cp", "eV": {"ωB97M-V": 4.38, "PBE0-D3(BJ)": 4.21, "r²SCAN-D4": 4.63, "B2GP-PLYP-D3(BJ)": 6.48}, "agreement": "They agree on its sign, and span 2.27 eV (52% of ωB97M-V's).", "of_which_eV": {"zero-point": -0.31, "spin–orbit": 0.0}}, {"dissociative ionisation": "e⁻ + MnCp(CO)2(CNMe) → Mn(CO)2(CNMe)⁺ + Cp + 2 e⁻", "eV": {"ωB97M-V": 9.71, "PBE0-D3(BJ)": 9.88, "r²SCAN-D4": 10.85, "B2GP-PLYP-D3(BJ)": 11.67}, "agreement": "They agree on its sign, and span 1.96 eV (20% of ωB97M-V's).", "of_which_eV": {"zero-point": -0.31, "spin–orbit": 0.0}, "dissociation_energy_of_MnCp(CO)2(CNMe)⁺_into_these_in_ωB97M-V_eV": 3.33}, {"dissociative ionisation": "e⁻ + MnCp(CO)2(CNMe) → Mn(CO)2(CNMe) + Cp⁺ + 2 e⁻", "eV": {"ωB97M-V": 12.7, "PBE0-D3(BJ)": 12.46, "r²SCAN-D4": 12.82, "B2GP-PLYP-D3(BJ)": 14.67}, "agreement": "They agree on its sign, and span 2.21 eV (17% of ωB97M-V's).", "of_which_eV": {"zero-point": -0.23, "spin–orbit": 0.0}, "dissociation_energy_of_MnCp(CO)2(CNMe)⁺_into_these_in_ωB97M-V_eV": 6.32}, {"dissociative attachment": "e⁻ + MnCp(CO)2(CNMe) → Mn(CO)2(CNMe)⁻ + Cp", "eV": {"ωB97M-V": 3.38, "PBE0-D3(BJ)": 3.07, "r²SCAN-D4": 3.34, "B2GP-PLYP-D3(BJ)": 5.53}, "agreement": "They agree on its sign, and span 2.46 eV (73% of ωB97M-V's).", "of_which_eV": {"zero-point": -0.34, "spin–orbit": 0.0}, "dissociation_energy_of_MnCp(CO)2(CNMe)⁻_into_these_in_ωB97M-V_eV": 3.15}, {"dissociative attachment": "e⁻ + MnCp(CO)2(CNMe) → Mn(CO)2(CNMe) + Cp⁻", "eV": {"ωB97M-V": 2.6, "PBE0-D3(BJ)": 2.48, "r²SCAN-D4": 2.94, "B2GP-PLYP-D3(BJ)": 4.65}, "agreement": "They agree on its sign, and span 2.17 eV (83% of ωB97M-V's).", "of_which_eV": {"zero-point": -0.3, "spin–orbit": 0.0}, "dissociation_energy_of_MnCp(CO)2(CNMe)⁻_into_these_in_ωB97M-V_eV": 2.37}, {"ion pair": "e⁻ + MnCp(CO)2(CNMe) → Mn(CO)2(CNMe)⁺ + Cp⁻ + e⁻", "eV": {"ωB97M-V": 7.93, "PBE0-D3(BJ)": 8.15, "r²SCAN-D4": 9.16, "B2GP-PLYP-D3(BJ)": 9.84}, "agreement": "They agree on its sign, and span 1.91 eV (24% of ωB97M-V's).", "of_which_eV": {"zero-point": -0.31, "spin–orbit": 0.0}}]}, {"parts": [{"species": "MnCp(CO)(CNMe)", "name": "carbonyl(cyclopentadienyl)(methyl isocyanide)manganese", "spins": {"MnCp(CO)(CNMe)": "triplet", "MnCp(CO)(CNMe)⁺": "sextet", "MnCp(CO)(CNMe)⁻": "doublet"}, "in_ωB97M-V_eV": {"adiabatic ionisation energy": 5.57, "adiabatic electron affinity": 0.83}}, {"species": "CO", "name": "carbon monoxide", "spins": {"CO": "singlet", "CO⁺": "doublet"}, "in_ωB97M-V_eV": {"adiabatic ionisation energy": 14.21}, "notes": ["No form of CO⁻ was found that holds its electron and lies less than 1 eV above CO, in ωB97X-D3(BJ) and without zero-point energy."]}], "thresholds": [{"bond dissociation energy at 0 K": "MnCp(CO)2(CNMe) → MnCp(CO)(CNMe) + CO", "eV": {"ωB97M-V": 1.69, "PBE0-D3(BJ)": 1.93, "r²SCAN-D4": 2.36, "B2GP-PLYP-D3(BJ)": 3.59}, "agreement": "They agree on its sign, and span 1.90 eV (112% of ωB97M-V's).", "of_which_eV": {"zero-point": -0.16, "spin–orbit": 0.0}}, {"dissociative ionisation": "e⁻ + MnCp(CO)2(CNMe) → MnCp(CO)(CNMe)⁺ + CO + 2 e⁻", "eV": {"ωB97M-V": 7.26, "PBE0-D3(BJ)": 7.73, "r²SCAN-D4": 8.98, "B2GP-PLYP-D3(BJ)": 9.07}, "agreement": "They agree on its sign, and span 1.81 eV (25% of ωB97M-V's).", "of_which_eV": {"zero-point": -0.23, "spin–orbit": 0.0}, "dissociation_energy_of_MnCp(CO)2(CNMe)⁺_into_these_in_ωB97M-V_eV": 0.88}, {"dissociative ionisation": "e⁻ + MnCp(CO)2(CNMe) → MnCp(CO)(CNMe) + CO⁺ + 2 e⁻", "eV": {"ωB97M-V": 15.9, "PBE0-D3(BJ)": 15.9, "r²SCAN-D4": 16.19, "B2GP-PLYP-D3(BJ)": 17.62}, "agreement": "They agree on its sign, and span 1.72 eV (11% of ωB97M-V's).", "of_which_eV": {"zero-point": -0.15, "spin–orbit": 0.0}, "dissociation_energy_of_MnCp(CO)2(CNMe)⁺_into_these_in_ωB97M-V_eV": 9.52}, {"dissociative attachment": "e⁻ + MnCp(CO)2(CNMe) → MnCp(CO)(CNMe)⁻ + CO", "eV": {"ωB97M-V": 0.86, "PBE0-D3(BJ)": 0.96, "r²SCAN-D4": 1.04, "B2GP-PLYP-D3(BJ)": 2.69}, "agreement": "They agree on its sign, and span 1.83 eV (213% of ωB97M-V's).", "of_which_eV": {"zero-point": -0.21, "spin–orbit": 0.0}, "dissociation_energy_of_MnCp(CO)2(CNMe)⁻_into_these_in_ωB97M-V_eV": 0.63}, {"ion pair": "e⁻ + MnCp(CO)2(CNMe) → MnCp(CO)(CNMe)⁻ + CO⁺ + e⁻", "eV": {"ωB97M-V": 15.07, "PBE0-D3(BJ)": 14.94, "r²SCAN-D4": 14.88, "B2GP-PLYP-D3(BJ)": 16.72}, "agreement": "They agree on its sign, and span 1.84 eV (12% of ωB97M-V's).", "of_which_eV": {"zero-point": -0.21, "spin–orbit": 0.0}}]}, {"parts": [{"species": "MnCp(CO)2", "name": "dicarbonyl(cyclopentadienyl)manganese", "spins": {"MnCp(CO)2": "triplet", "MnCp(CO)2⁺": "quartet", "MnCp(CO)2⁻": "doublet"}, "in_ωB97M-V_eV": {"adiabatic ionisation energy": 6.55, "adiabatic electron affinity": 1.2}}, {"species": "CNMe", "name": "methyl isocyanide", "spins": {"CNMe": "singlet", "CNMe⁺": "doublet", "CNMe⁻": "doublet"}, "in_ωB97M-V_eV": {"adiabatic ionisation energy": 11.43, "adiabatic electron affinity, to CNMe⁻ (as loosely held pieces)": -0.23}, "notes": ["CNMe⁻ has 1 stretched or broken N–C bond (3.40 Å). Without the long bond, its pieces are CN (Hirshfeld charge -0.92) and CH3 (Hirshfeld charge -0.08).", "In the search's def2-SVP, the lowest form with the neutral's bonds is a doublet 0.9 eV higher, which may not be a minimum."]}], "thresholds": [{"bond dissociation energy at 0 K": "MnCp(CO)2(CNMe) → MnCp(CO)2 + CNMe", "eV": {"ωB97M-V": 1.8, "PBE0-D3(BJ)": 1.99, "r²SCAN-D4": 2.34, "B2GP-PLYP-D3(BJ)": 3.23}, "agreement": "They agree on its sign, and span 1.43 eV (79% of ωB97M-V's).", "of_which_eV": {"zero-point": -0.13, "spin–orbit": 0.0}}, {"dissociative ionisation": "e⁻ + MnCp(CO)2(CNMe) → MnCp(CO)2⁺ + CNMe + 2 e⁻", "eV": {"ωB97M-V": 8.35, "PBE0-D3(BJ)": 8.72, "r²SCAN-D4": 9.47, "B2GP-PLYP-D3(BJ)": 10.19}, "agreement": "They agree on its sign, and span 1.84 eV (22% of ωB97M-V's).", "of_which_eV": {"zero-point": -0.14, "spin–orbit": 0.0}, "dissociation_energy_of_MnCp(CO)2(CNMe)⁺_into_these_in_ωB97M-V_eV": 1.97}, {"dissociative ionisation": "e⁻ + MnCp(CO)2(CNMe) → MnCp(CO)2 + CNMe⁺ + 2 e⁻", "eV": {"ωB97M-V": 13.24, "PBE0-D3(BJ)": 13.17, "r²SCAN-D4": 13.41, "B2GP-PLYP-D3(BJ)": 14.49}, "agreement": "They agree on its sign, and span 1.32 eV (10% of ωB97M-V's).", "of_which_eV": {"zero-point": -0.13, "spin–orbit": 0.0}, "dissociation_energy_of_MnCp(CO)2(CNMe)⁺_into_these_in_ωB97M-V_eV": 6.86}, {"dissociative attachment": "e⁻ + MnCp(CO)2(CNMe) → MnCp(CO)2⁻ + CNMe", "eV": {"ωB97M-V": 0.61, "PBE0-D3(BJ)": 0.67, "r²SCAN-D4": 0.74, "B2GP-PLYP-D3(BJ)": 2.25}, "agreement": "They agree on its sign, and span 1.64 eV (269% of ωB97M-V's).", "of_which_eV": {"zero-point": -0.17, "spin–orbit": 0.0}, "dissociation_energy_of_MnCp(CO)2(CNMe)⁻_into_these_in_ωB97M-V_eV": 0.38}, {"dissociative attachment": "e⁻ + MnCp(CO)2(CNMe) → MnCp(CO)2 + CNMe⁻ (as loosely held pieces)", "eV": {"ωB97M-V": 2.04, "PBE0-D3(BJ)": 2.3, "r²SCAN-D4": 2.44, "B2GP-PLYP-D3(BJ)": 3.4}, "agreement": "They agree on its sign, and span 1.36 eV (67% of ωB97M-V's).", "of_which_eV": {"zero-point": -0.39, "spin–orbit": 0.0}, "dissociation_energy_of_MnCp(CO)2(CNMe)⁻_into_these_in_ωB97M-V_eV": 1.81}, {"ion pair": "e⁻ + MnCp(CO)2(CNMe) → MnCp(CO)2⁺ + CNMe⁻ (as loosely held pieces) + e⁻", "eV": {"ωB97M-V": 8.58, "PBE0-D3(BJ)": 9.03, "r²SCAN-D4": 9.57, "B2GP-PLYP-D3(BJ)": 10.37}, "agreement": "They agree on its sign, and span 1.79 eV (21% of ωB97M-V's).", "of_which_eV": {"zero-point": -0.39, "spin–orbit": 0.0}}]}], "notes": ["In ωB97M-V the lowest dissociative ionisation here is e⁻ + MnCp(CO)2(CNMe) → MnCp(CO)(CNMe)⁺ + CO + 2 e⁻, at 7.26 eV. It's the lowest in the other methods too.", "In ωB97M-V the lowest dissociative attachment here is e⁻ + MnCp(CO)2(CNMe) → MnCp(CO)2⁻ + CNMe, at 0.61 eV. It's the lowest in the other methods too."]}, "structures": [{"species": "MnCp(CO)2(CNMe)", "spin": "singlet", "in_ωB97X-D3(BJ)": {"parts": [{"part": "Mn", "count": 1, "Hirshfeld_charge_e": 0.0}, {"part": "Cp", "count": 1, "distances_Å": {"Mn–C": [2.132, 2.134, 2.141, 2.144, 2.146]}, "Hirshfeld_charge_e": 0.03}, {"part": "CO", "count": 2, "distances_Å": {"Mn–C": 1.789}, "Hirshfeld_charge_e": -0.08}, {"part": "CNMe", "count": 1, "distances_Å": {"Mn–C": 1.859}, "Hirshfeld_charge_e": 0.13}], "angles_degrees": {"C–Mn–C": [92, 93], "C–Mn–Cp": [123, 124]}, "zero_point_energy_eV": 4.14, "atoms_Å": "Mn 0.000 0.000 0.000; C -0.778 -0.935 1.768; C 0.249 -1.749 1.210; C 1.453 -0.978 1.215; C 1.166 0.298 1.762; C -0.225 0.326 2.107; H -1.820 -1.225 1.896; H 0.142 -2.776 0.864; H 2.425 -1.311 0.852; H 1.878 1.111 1.898; H -0.759 1.163 2.556; C 0.029 1.735 -0.435; O 0.060 2.861 -0.671; C 0.882 -0.487 -1.478; O 1.479 -0.825 -2.402; C -1.650 -0.258 -0.817; N -2.697 -0.439 -1.299; C -3.962 -0.646 -1.904; H -3.839 -1.167 -2.866; H -4.458 0.320 -2.081; H -4.596 -1.257 -1.246"}}, {"species": "MnCp(CO)2(CNMe)⁺", "spin": "doublet", "⟨S²⟩_in_ωB97M-V": 0.77, "spins_relaxed": ["doublet", "quartet", "sextet"], "starts_relaxed": {"by the learned potential": 102, "by DFT": 6}, "in_ωB97X-D3(BJ)": {"parts": [{"part": "Mn", "count": 1, "Hirshfeld_charge_e": 0.12, "Hirshfeld_spin": 0.94}, {"part": "Cp", "count": 1, "distances_Å": {"Mn–C": [2.113, 2.135, 2.141, 2.158, 2.161]}, "Hirshfeld_charge_e": 0.32, "Hirshfeld_spin": 0.01}, {"part": "CO", "count": 2, "distances_Å": {"Mn–C": 1.878}, "Hirshfeld_charge_e": 0.12, "Hirshfeld_spin": 0.0}, {"part": "CNMe", "count": 1, "distances_Å": {"Mn–C": 1.976}, "Hirshfeld_charge_e": 0.34, "Hirshfeld_spin": 0.06}], "angles_degrees": {"C–Mn–C": [87, 94], "C–Mn–Cp": [123, 126]}, "zero_point_energy_eV": 4.127, "atoms_Å": "Mn 0.000 0.000 0.000; C -0.981 0.423 -1.879; C 0.429 0.545 -2.044; C 0.890 1.555 -1.161; C -0.234 2.055 -0.430; C -1.392 1.358 -0.895; H -1.630 -0.276 -2.407; H 1.049 -0.043 -2.721; H 1.922 1.892 -1.059; H -0.219 2.859 0.305; H -2.414 1.515 -0.551; C -1.145 -0.157 1.481; O -1.847 -0.236 2.365; C 1.415 0.127 1.227; O 2.276 0.221 1.956; C 0.196 -1.951 -0.246; N 0.303 -3.085 -0.415; C 0.437 -4.495 -0.610; H 1.418 -4.697 -1.062; H -0.362 -4.840 -1.280; H 0.359 -5.001 0.362"}}, {"species": "MnCp(CO)2(CNMe)⁻", "spin": "doublet", "⟨S²⟩_in_ωB97M-V": 0.78, "spins_relaxed": ["doublet", "quartet"], "starts_relaxed": {"by the learned potential": 68, "by DFT": 6}, "in_ωB97X-D3(BJ)": {"parts": [{"part": "Mn", "count": 1, "Hirshfeld_charge_e": -0.01, "Hirshfeld_spin": 0.39}, {"part": "Cp", "count": 1, "distances_Å": {"Mn–C": [2.153, 2.154, 2.196, 2.196, 2.235]}, "Hirshfeld_charge_e": -0.24, "Hirshfeld_spin": 0.06}, {"part": "CO", "count": 2, "distances_Å": {"Mn–C": 1.756}, "Hirshfeld_charge_e": -0.19, "Hirshfeld_spin": -0.03}, {"part": "CNMe", "count": 1, "distances_Å": {"Mn–C": 1.966}, "Hirshfeld_charge_e": -0.37, "Hirshfeld_spin": 0.62}], "angles_degrees": {"C–Mn–C": [90, 93], "C–Mn–Cp": [122, 126]}, "zero_point_energy_eV": 4.044, "atoms_Å": "Mn 0.000 0.000 0.000; C 0.038 -1.027 1.985; C 1.106 -1.489 1.176; C 1.938 -0.361 0.866; C 1.364 0.785 1.471; C 0.171 0.373 2.158; H -0.810 -1.626 2.313; H 1.267 -2.517 0.849; H 2.848 -0.381 0.265; H 1.754 1.801 1.418; H -0.508 1.020 2.711; C -0.550 1.578 -0.541; O -0.879 2.649 -0.867; C 0.470 -0.490 -1.619; O 0.828 -0.823 -2.679; C -1.798 -0.727 -0.316; N -2.753 -0.801 -1.098; C -2.826 -0.173 -2.412; H -2.910 -0.947 -3.195; H -1.939 0.450 -2.631; H -3.726 0.463 -2.477"}}], "notes_on_the_results": {"doubts": ["ωB97M-V lies 0.47 eV outside the other functionals' range for e⁻ + MnCp(CO)2(CNMe) → MnCp(CO)(CNMe)⁺ + CO + 2 e⁻ (and over 0.3 eV for 2 more thresholds), so the main value is unsure. In smaller compounds of transition metals where it did so, CCSD(T) usually lay towards the others.", "The double hybrid lies 2.15 eV outside the other functionals' range for e⁻ + MnCp(CO)2(CNMe) → Mn(CO)2(CNMe)⁻ + Cp (and over 0.6 eV for the vertical ionisation energy, the adiabatic ionisation energy and 15 more thresholds). Either side may be wrong, as where one determinant describes a species badly.", "In the reference determinant of B2GP-PLYP-D3(BJ), MnCp(CO)2(CNMe)⁻ is a mixture of spins (⟨S²⟩ is 1.03, against 0.75 for a pure doublet), which makes B2GP-PLYP-D3(BJ) less sure.", "In the reference determinant of B2GP-PLYP-D3(BJ), Mn(CO)2(CNMe) is a mixture of spins (⟨S²⟩ is 4.94, against 3.75 for a pure quartet), which makes B2GP-PLYP-D3(BJ) less sure.", "In ωB97M-V, Mn(CO)2(CNMe)⁻ is a mixture of spins (⟨S²⟩ is 2.99, against 2.00 for a pure triplet), and no energy is corrected for that.", "The methods disagree on the spin of MnCp(CO)(CNMe): the singlet is lower in B2GP-PLYP-D3(BJ), by up to 0.10 eV. The relaxed MnCp(CO)(CNMe) is taken as the triplet in every method.", "In the reference determinant of B2GP-PLYP-D3(BJ), MnCp(CO)(CNMe) is a mixture of spins (⟨S²⟩ is 2.58, against 2.00 for a pure triplet), which makes B2GP-PLYP-D3(BJ) less sure.", "The methods disagree on the spin of MnCp(CO)(CNMe)⁺: the quartet is lower in PBE0-D3(BJ) and r²SCAN-D4, by up to 0.51 eV. The relaxed MnCp(CO)(CNMe)⁺ is taken as the sextet in every method.", "In ωB97M-V, MnCp(CO)(CNMe)⁻ is a mixture of spins (⟨S²⟩ is 1.00, against 0.75 for a pure doublet), and no energy is corrected for that.", "The methods disagree on the spin of MnCp(CO)2: the singlet is lower in B2GP-PLYP-D3(BJ), by up to 0.07 eV. The relaxed MnCp(CO)2 is taken as the triplet in every method.", "In the reference determinant of B2GP-PLYP-D3(BJ), MnCp(CO)2 is a mixture of spins (⟨S²⟩ is 2.27, against 2.00 for a pure triplet), which makes B2GP-PLYP-D3(BJ) less sure.", "The sextet of MnCp(CO)2⁺ lies too close to its quartet to be sure of its spin.", "In the reference determinant of B2GP-PLYP-D3(BJ), MnCp(CO)2⁻ is a mixture of spins (⟨S²⟩ is 1.91, against 0.75 for a pure doublet), which makes B2GP-PLYP-D3(BJ) less sure."]}, "run_times": ["ωB97X-D3(BJ) relaxations of a neutral species, with its vibrations, and its single points in four functionals and with spin–orbit coupling, and its ions at that structure, its Hartree–Fock orbitals and its dipole in small fields, in PySCF, 2 runs (19 to 21 atoms): 1,523 to 3,567 s each on 16 vCPUs (AMD EPYC, Intel Xeon).", "search over the ions' shapes, conformers and spins, with the learned potential OrbMol-v2, 6 runs (6 to 21 atoms): 18 to 464 s each on 4 vCPUs (AMD EPYC, Intel Xeon).", "ωB97X-D3(BJ) relaxations of a cation, with its vibrations, and its single points in four functionals and with spin–orbit coupling, in PySCF, 2 runs (19 to 21 atoms): 1,267 to 2,881 s each on 16 vCPUs (AMD EPYC).", "ωB97X-D3(BJ) relaxations of an anion, with its vibrations, and its single points in four functionals and with spin–orbit coupling, in PySCF, 2 runs (19 to 21 atoms): 3,590 to 5,741 s each on 16 vCPUs (Intel Xeon).", "search over shapes, conformers and spins, with the learned potential OrbMol-v2 (11 atoms): 51 s on 4 vCPUs (AMD EPYC).", "ωB97X-D3(BJ) relaxations of a neutral species, with its vibrations, and its single points in four functionals and with spin–orbit coupling, and its ions at that structure, its Hartree–Fock orbitals and its dipole in small fields, in PySCF, 2 runs (11 to 15 atoms): 2,609 to 3,047 s each on 8 vCPUs (AMD EPYC).", "ωB97X-D3(BJ) relaxations of a cation, with its vibrations, and its single points in four functionals and with spin–orbit coupling, in PySCF, 2 runs (11 to 15 atoms): 2,091 to 3,027 s each on 8 vCPUs (AMD EPYC).", "ωB97X-D3(BJ) relaxations of an anion, with its vibrations, and its single points in four functionals and with spin–orbit coupling, in PySCF, 2 runs (11 to 15 atoms): 3,055 to 3,527 s each on 8 vCPUs (AMD EPYC, Intel Xeon).", "ωB97X-D3(BJ) relaxations of a neutral species, with its vibrations, and its single points in four functionals and with spin–orbit coupling, and its ions at that structure, its Hartree–Fock orbitals and its dipole in small fields, in PySCF, 3 runs (2 to 10 atoms): 21 to 519 s each on 4 vCPUs (AMD EPYC).", "ωB97X-D3(BJ) relaxations of a cation, with its vibrations, and its single points in four functionals and with spin–orbit coupling, in PySCF, 3 runs (2 to 10 atoms): 26 to 537 s each on 4 vCPUs (AMD EPYC).", "ωB97X-D3(BJ) relaxations of an anion, with its vibrations, and its single points in four functionals and with spin–orbit coupling, in PySCF, 2 runs (6 to 10 atoms): 338 to 441 s each on 4 vCPUs (AMD EPYC).", "ωB97X-D3(BJ) relaxations of an anion, in PySCF (2 atoms): 14 s on 4 vCPUs (AMD EPYC)."]}